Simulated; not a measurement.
{"formula": "PbU2S5", "space_group": "P2_1/c", "property": "refractive index and optical absorption", "method": {"name": "r²SCAN by independent particles, moved to HSE06's gap, without excitons, local fields, phonons or spin–orbit coupling", "program": "dft", "known_error": "We have no test on magnets, and in our tests on 54 other crystals with direct gaps over 1.2 eV, it missed the refractive index measured below the gap by 3% on average."}, "notes": ["Spin–orbit coupling, which is left out, splits a partly filled f shell, and may change the gap and this spectrum markedly.", "The onsets share the error of HSE06's gap. We have no test on such magnets, and in our tests on four magnetic dioxides of actinides HSE06 missed the measured gap by 0.3 eV on average.", "Coordinates of k are in the reciprocal axes of the conventional cell.", "The remaining notes are on the crystal's structure and ground state.", "A partly filled 5f shell has several states in r²SCAN, and a calculation can end in one that is up to 0.1 eV per atom above the lowest, with another gap and another ranking of the magnetic orders.", "The ground state's moments on uranium are the spins alone, without the orbital moments that spin–orbit coupling brings. The real moments on uranium, and their order, may be quite different, or they may vanish.", "r²SCAN puts the filled 5f levels of uranium too high and the empty ones too low, so the real gap may be much wider than r²SCAN's.", "r²SCAN can choose the wrong magnetic order, or give one to a crystal that really has none."], "caution": "The crystal's structure or ground state is in some doubt; see the notes after the results.", "structure": {"cell": {"a": 8.318, "b": 7.587, "c": 11.813, "beta": 90.25}, "sites": [["Pb", "4e", 0.0242, 0.0052, 0.3194], ["U", "4e", 0.2546, 0.5757, 0.5064], ["U", "4e", 0.4973, 0.0174, 0.6789], ["S", "4e", 0.036, 0.1566, 0.912], ["S", "4e", 0.2728, 0.6966, 0.2824], ["S", "4e", 0.2787, 0.1588, 0.1861], ["S", "4e", 0.2853, 0.5448, 0.9995], ["S", "4e", 0.4548, 0.1588, 0.9007]], "relaxed_in": "r²SCAN", "starting_structure": "a calculated one from the Materials Project"}, "values": {"refractive_index_at_long_wavelengths": 2.96, "electronic_permittivity": 8.73, "refractive_index_at_589_nm": 2.98, "refractive_index_at_589_nm_by_polarisation": {"at 29° from a": 2.75, "at 29° from c": 2.9, "along b": 3.31}, "birefringence_at_long_wavelengths": 0.143, "birefringence_at_589_nm": 0.558, "abbe_number": null, "onset_of_direct_absorption_at_1_per_μm_eV": 1.89, "onset_above_band_gap_eV": 0.01, "onset_of_direct_absorption_at_10_per_μm_eV": 1.89, "direct_absorption_at_589_nm_per_μm": 16, "efficiency_of_an_ideal_solar_cell_0.5_μm_thick_by_direct_absorption_percent": 25.1}, "ground_state": {"method": "r²SCAN", "program": "dft", "energy_above_hull_meV_per_atom": 0, "magnetic_order": "ferromagnetic"}, "notes_on_the_results": {"notes": ["Every transition is moved up by 1.61 eV, which makes the least direct gap 1.89 eV, as in HSE06. That is also its band gap, to within 0.02 eV.", "The transition across r²SCAN's least direct gap, at the zone-boundary point k = (0, 0.5, 0.5), is weak: its Kane energy 2|p|²/m is 0.05 eV, as a mean over polarisations. Several states lie at each end, and the Kane energy is summed over those at one end. The first transition at that point whose mean Kane energy is 1 eV or more lies 2.17 eV higher. But absorption is strong just above that gap, so the transition across the least direct gap doesn't describe the edge.", "Up to 9 eV, the mean ε₂, smoothed by 0.1 eV, has peaks of 5.4 at 2.0 eV and 11 at 6.7 eV.", "Light of 589 nm lies above the direct gap, so the index there is the real part of a complex one, which we haven't tested and which can change fast with the wavelength. The mean index doesn't rise from 656 nm to 486, where it is 4.13 and 2.89, so it has no Abbe number.", "Sunlight (AM1.5G) offers 17.4 mA/cm² above the band gap of 1.88 eV, of which a film 500 nm thick on a mirror, with no reflection at its front, absorbs 17.3. With only the radiative loss of a perfect absorber with that gap, a film's efficiency would be 25.1%. That is as uncertain as the absorption near the edge.", "The shift exceeds the gap that it corrects, so the strength of the absorption near the edge is uncertain. Where that absorption is strong, the index is uncertain too, even at long wavelengths. In a magnet one shift for all transitions is crude, and those within an ion's own shell, which colour many such crystals, are missing. With Pb and uranium, spin–orbit coupling could lower the edge by anything from almost nothing to about 1.2 eV, and no value from this spectrum is corrected for that. If p, d or f levels of Pb and uranium form a band edge, spin–orbit coupling mixes them, which can brighten a weak or forbidden transition, though not one that parity forbids. r²SCAN misplaces the f levels of uranium, so the transitions from or to them are unreliable.", "The remaining notes are on the crystal's structure and ground state.", "The ground state's band edges weren't searched for again with spin–orbit coupling, so its gap with that may be too wide."]}, "run_times": {"this_property": ["HSE06 single point with band energies (32 atoms, 12 k-points, bands at 8 k-points, spin-polarised): 69 min on 32 vCPUs (AMD EPYC).", "PBEsol+U single point, with its SCF unconverged (32 atoms, 4 k-points, spin-polarised): 3.2 min on 4 vCPUs (AMD EPYC).", "PBEsol+U single point, 2 runs (32 atoms, 4 k-points, spin-polarised): 58 s to 19 min each on 4 vCPUs (AMD EPYC).", "PBEsol+U search for the lowest filling of the orbitals (32 atoms, 4 k-points, spin-polarised, light settings): 14 min on 4 vCPUs (AMD EPYC).", "HSE06 single point with band energies, with its SCF unconverged, 2 runs (32 atoms, 12 k-points, bands at 8 k-points, spin-polarised): 5.5 to 13 min each on 32 vCPUs (AMD EPYC).", "r²SCAN single point with independent-particle optics, with its SCF unconverged, 2 runs (32 atoms, 60 k-points, spin-polarised): 8.2 min (1 k-point for the optics, 136 empty bands) and 9.5 min (234 empty bands) on 16 vCPUs (AMD EPYC).", "r²SCAN single point with independent-particle optics, 2 runs (32 atoms, 60 k-points, spin-polarised): 12 min (1 k-point for the optics, 136 empty bands) and 43 min (234 empty bands, k·p interpolation between the k-points) on 32 vCPUs.", "Together these used 83 vCPU-hours."]}}